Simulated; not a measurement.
{"layers_of": "EtCp", "formula": "C7H9", "series": "Only the coverage changes.", "abbreviations": {"EtCp": "ethylcyclopentadienyl, C7H9"}, "face": "Rh(111)", "about": "Part of a network of reactions for the thermal atomic layer deposition of Rh on itself. The slab was cut from the crystal at rev-vdW-DF2's lattice (a = 3.811 Å), and is 6.6 Å thick, with its lowest 50% of atoms held. In rev-vdW-DF2's tests of this slab with Cl, CO and an adatom, a finer k-mesh than the energies' moved an energy of adsorption by up to 0.01 eV (0.6%), a wider cell (where the site was the same) by 0.04 eV (2.1%), and more held layers by 0.06 eV (3.0%), where the percentages are of those energies' mean size. The clean slab has no moment in rev-vdW-DF2, but r²SCAN+rVV10 has a magnetic state that is 3 meV an atom lower, which isn't used.", "method": "Plane-wave PAW DFT in our DFT code. rev-vdW-DF2 made the structures and vibrations, from starts that learned potentials proposed, and r²SCAN+rVV10, optB88-vdW and RPBE are single points on those structures. optB88-vdW is close kin to rev-vdW-DF2, so their agreement shows little. RPBE has no dispersion, so it binds large fragments too weakly, to the slab and to each other. A star marks what is adsorbed. Energies are electronic, with no zero-point energy unless they say so. PET-MAD ran with D3 dispersion. The slab is Rh64, with its lowest 32 atoms held, in a cell of 1.01 nm² by 27.5 Å, with a dipole correction. Its k-mesh is 2×2 shifted for structures and 3×3 shifted for energies, which are extrapolated from a Gaussian smearing of 0.2 eV. Each energy had a search for lower electronic states. rev-vdW-DF2's also tested for a magnet, and the other methods have spin only where it found one. Each layer is the lowest that was found with every copy whole and touching the slab, and with no atom of the slab over about 1.8 Å from its site. It has to repeat with the cell, so an order that doesn't fit is missed. Copies may not come within bonding distance, of about 1.25 single bonds, except by metal, Si or B atoms, or as bare P. Nothing here tests a layer against breaking up, or against a compound of the film. The cell holds only a few copies, and some counts can't pack evenly in it. So where the binding jumps, and by how much, depends on the cell as well as on the ligand. ", "known_errors": ["Against 9 binding energies of H, O and small molecules on Ru, Rh and Ir, derived from measurements, the mean absolute error was 0.33 eV (29% of the mean size) in rev-vdW-DF2, 0.49 (43%) in r²SCAN+rVV10, 0.33 (29%) in optB88-vdW and 0.29 (25%) in RPBE. In rev-vdW-DF2, all of them were too strong. RPBE's error is mostly that of NH₃ and two alkanes, which it binds too weakly or not at all. In rev-vdW-DF2, 7 differences between them of over 0.2 eV (0.61 on average) were 25% off, and 100% had the right sign. So rev-vdW-DF2 missed our pass mark (0.2 eV and 25%, with differences under 50% off and 85% right in sign). Trends between faces are barely tested. No measured case had a halogen, a precursor or a large ligand, or was on Mo or a compound.", "Against the 7 densest layers seen in vacuum on Ru and Rh, the mean absolute error was 0.10 of a layer (17% of the mean size) in rev-vdW-DF2, 0.14 (23%) in r²SCAN+rVV10, 0.10 (17%) in optB88-vdW and 0.08 (14%) in RPBE. Ours end where one more molecule binds by under 30 kT, partly at assumed temperatures, and Cl's and Br's were 56% and 31% too dense in rev-vdW-DF2, though slow sticking may limit the measured ones. Against 2 measured falls of binding with coverage on Ru, the mean absolute error was 0.18 eV (41% of the mean size) in rev-vdW-DF2, 0.15 (34%) in r²SCAN+rVV10, 0.18 (40%) in optB88-vdW and 0.07 (16%) in RPBE. So rev-vdW-DF2 met our pass mark (20% in the layers, and 0.2 eV and 50% in the falls). No measured case was of a large ligand, or on Mo or a compound.", "For 42 random fragments and faces, a search twice as long from another seed differed by 0.010 eV a copy on average over 216 counts (4% of their mean change with coverage), and 0.24 at worst, where no atom of the slab had moved by over 0.8 Å. Where one had, it was 0.037 eV a copy on average over 69 counts (11% of their mean change with coverage), and 0.23 at worst.", "In 54 random cases with no spin in the narrower cells, VASP's r²SCAN+rVV10 gave the changes in a copy's mean energy with coverage within 0.011 eV of this program's on average (2.4% of their mean size), and 0.05 eV at worst."], "search": "At each count the learned potential PET-MAD began 80 to 96 relaxations, of ordered and random arrangements and of changes to the lowest. Another learned potential also ranked the lowest, with short anneals. DFT relaxed up to 5 of each count, and a lower one may exist.", "reaction": "7 CH4(g) → (EtCp)* + 9.5 H2(g)", "how_to_read": "A further copy's energy is the mean for those added since the row before. Structures have z from the clean slab's highest atom, and leave out H. Distances between copies leave out H.", "clean_face_in_rev-vdW-DF2": {"sides_Å": [[10.78, 0.0], [-5.39, 9.34]], "repeats_of_its_smallest_cell": 16, "work_function_eV": 5.43, "highest_atoms_Å": "Rh -0.01 0.00 -2.17; Rh -1.35 2.34 -2.17; Rh -2.70 4.67 -2.17; Rh -4.05 7.00 -2.17; Rh 2.69 0.00 -2.17; Rh 1.34 2.34 -2.17; Rh -0.01 4.67 -2.17; Rh -1.35 7.01 -2.17; Rh 5.38 0.00 -2.17; Rh 4.04 2.34 -2.17; Rh 2.69 4.67 -2.17; Rh 1.34 7.01 -2.17; Rh 8.08 0.00 -2.17; Rh 6.73 2.34 -2.17; Rh 5.38 4.67 -2.17; Rh 4.04 7.01 -2.17; Rh -0.01 1.56 0.00; Rh -1.35 3.89 0.00; Rh -2.70 6.23 0.00; Rh -4.05 8.56 0.00; Rh 2.69 1.56 0.00; Rh 1.34 3.89 0.00; Rh -0.01 6.23 0.00; Rh -1.36 8.56 0.00; Rh 5.38 1.56 0.00; Rh 4.04 3.89 0.00; Rh 2.69 6.23 0.00; Rh 1.34 8.56 0.00; Rh 8.08 1.56 0.00; Rh 6.73 3.89 0.00; Rh 5.38 6.23 0.00; Rh 4.03 8.56 0.00"}, "layers": [{"copies": 1, "per_nm²": 1.0, "each_further_copy_eV": {"rev-vdW-DF2": 4.58, "r²SCAN+rVV10": 5.1, "optB88-vdW": 4.65, "RPBE": 7.28, "range": "2.70 eV, 50% of their mean size (0.52 eV without RPBE)", "signs": "agree"}, "in_rev-vdW-DF2": {"copies_by_their_bonds": {"C to 1 Rh (×5)": 1}, "bonds_to_the_slab_Å": {"C–Rh": "2.11 to 2.22"}, "mean_bader_charge_e": -0.13, "work_function_eV": 4.31, "largest_move_of_a_slab_atom_Å": 0.21, "structure_Å": "C 5.35 10.25 3.22; C 5.00 8.80 2.93; C 6.06 7.98 2.23; C 7.47 8.24 2.23; C 8.20 6.95 2.19; C 7.22 5.90 2.14; C 5.87 6.51 2.10"}}, {"copies": 2, "per_nm²": 2.0, "each_further_copy_eV": {"rev-vdW-DF2": 4.87, "r²SCAN+rVV10": 5.48, "optB88-vdW": 4.89, "RPBE": 7.48, "range": "2.61 eV, 46% of their mean size (0.61 eV without RPBE)", "signs": "agree"}, "mean_of_all_copies_eV": {"rev-vdW-DF2": 4.72, "r²SCAN+rVV10": 5.29, "optB88-vdW": 4.77, "RPBE": 7.38}, "in_rev-vdW-DF2": {"copies_by_their_bonds": {"C to 1 Rh (×5)": 2}, "bonds_to_the_slab_Å": {"C–Rh": "2.11 to 2.20"}, "to_the_nearest_other_copy_Å": "3.80", "mean_bader_charge_e": -0.22, "work_function_eV": 3.9, "largest_move_of_a_slab_atom_Å": 0.17, "structure_Å": "C -1.37 8.96 4.50; C -1.37 9.32 3.01; C -1.37 8.09 2.12; C -2.54 7.17 2.14; C -2.10 5.81 2.19; C -0.62 5.81 2.19; C -0.19 7.18 2.14; C 4.02 8.19 4.50; C 4.03 7.83 3.00; C 4.03 9.06 2.11; C 5.20 9.97 2.14; C 4.76 11.34 2.19; C 3.28 11.34 2.18; C 2.85 9.97 2.14"}}, {"copies": 3, "per_nm²": 3.0, "each_further_copy_eV": {"rev-vdW-DF2": 5.61, "r²SCAN+rVV10": 6.16, "optB88-vdW": 5.63, "RPBE": 9.01, "range": "3.40 eV, 51% of their mean size (0.55 eV without RPBE)", "signs": "agree"}, "mean_of_all_copies_eV": {"rev-vdW-DF2": 5.02, "r²SCAN+rVV10": 5.58, "optB88-vdW": 5.06, "RPBE": 7.93}, "in_rev-vdW-DF2": {"copies_by_their_bonds": {"C to 1 Rh (×5)": 3}, "bonds_to_the_slab_Å": {"C–Rh": "2.12 to 2.26"}, "to_the_nearest_other_copy_Å": "3.15 to 3.36", "mean_bader_charge_e": -0.29, "work_function_eV": 3.57, "largest_move_of_a_slab_atom_Å": 0.27, "structure_Å": "C 8.23 1.25 4.51; C 8.17 0.87 3.02; C 8.19 2.08 2.10; C 7.08 3.07 2.16; C 7.61 4.40 2.17; C 9.08 4.30 2.15; C 9.42 2.91 2.08; C 0.95 6.25 4.40; C 1.09 6.63 2.92; C 2.10 5.78 2.20; C 2.02 4.30 2.12; C 3.42 3.83 2.16; C 4.30 4.96 2.12; C 3.48 6.18 2.15; C 4.17 0.54 4.64; C 4.65 0.37 3.19; C 3.54 -0.03 2.27; C 3.08 -1.40 2.19; C 1.61 -1.39 2.11; C 1.18 -0.02 2.07; C 2.36 0.86 2.09"}}, {"copies": 4, "per_nm²": 4.0, "each_further_copy_eV": {"rev-vdW-DF2": 8.42, "r²SCAN+rVV10": 9.11, "optB88-vdW": 8.43, "RPBE": 11.81, "range": "3.39 eV, 36% of their mean size (0.69 eV without RPBE)", "signs": "agree"}, "mean_of_all_copies_eV": {"rev-vdW-DF2": 5.87, "r²SCAN+rVV10": 6.46, "optB88-vdW": 5.9, "RPBE": 8.9}, "in_rev-vdW-DF2": {"copies_by_their_bonds": {"C to 1 Rh (×5)": 4}, "bonds_to_the_slab_Å": {"C–Rh": "2.04 to 2.33"}, "to_the_nearest_other_copy_Å": "3.11", "mean_bader_charge_e": -0.32, "work_function_eV": 3.21, "largest_move_of_a_slab_atom_Å": 0.36, "structure_Å": "C -0.91 4.97 4.99; C -1.88 4.77 3.80; C -1.08 4.76 2.50; C -0.27 5.95 2.20; C 1.08 5.51 1.94; C 1.11 4.05 1.97; C -0.26 3.62 2.22; C 8.99 0.29 4.99; C 9.95 0.10 3.80; C 9.16 0.09 2.50; C 8.34 1.29 2.21; C 7.00 0.85 1.94; C 6.96 -0.61 1.96; C 8.34 -1.05 2.22; C 4.48 4.96 4.99; C 3.51 4.78 3.80; C 4.31 4.76 2.51; C 5.13 5.95 2.20; C 6.47 5.51 1.94; C 6.50 4.05 1.97; C 5.13 3.62 2.22; C -1.79 9.63 4.99; C -0.83 9.43 3.80; C -1.62 9.43 2.50; C -2.44 10.62 2.21; C -3.78 10.19 1.94; C -3.82 8.72 1.96; C -2.44 8.29 2.22"}}], "denser_layers": "The search stopped once further copies bound over 3.5 eV more weakly than a lone one on PET-MAD. Beyond 3 in the cell further copies bind over 3.5 eV more weakly than a lone one in rev-vdW-DF2, so those rows are forced packings. A real layer may saturate well before that.", "whether_the_methods_agree_on_further_copies": {"margin_eV": 0.05, "on_each_member's_sign": {"agree": 4, "disagree": 0}, "on_each_pair's_order": {"agree": 6, "disagree": 0}}, "run_times": ["a search for a fragment's layers with the learned potential PET-MAD (144 atoms): 1,913 s on 16 vCPUs (AMD EPYC).", "anneals by molecular dynamics, and relaxations with a learned potential, and not DFT, 4 runs (80 to 128 atoms): 102 to 119 s each on one shared H100.", "relaxations with a learned potential, and not DFT, 4 runs (80 to 128 atoms): 1 to 2 s each on one shared H100.", "rev-vdW-DF2 relaxation of a slab in our DFT code, 19 runs (64 to 128 atoms): 27 to 441 s each on 16 vCPUs (AMD EPYC).", "rev-vdW-DF2 single point on a slab in our DFT code, with a search for lower electronic states, 6 runs (64 to 128 atoms): 22 to 542 s each on 16 vCPUs (AMD EPYC).", "r²SCAN+rVV10 single point on a slab in our DFT code, with a search for lower electronic states, 5 runs (64 to 128 atoms): 122 to 403 s each on 16 vCPUs (AMD EPYC).", "optB88-vdW single point on a slab in our DFT code, with a search for lower electronic states, 5 runs (64 to 128 atoms): 34 to 97 s each on 16 vCPUs (AMD EPYC).", "RPBE single point on a slab in our DFT code, with a search for lower electronic states, 5 runs (64 to 128 atoms): 29 to 85 s each on 16 vCPUs (AMD EPYC)."]}